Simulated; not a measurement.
{"formula": "SrCuMg(PO4)2", "space_group": "P-1", "property": "band gap and magnetic moments under pressure", "method": {"name": "r²SCAN, from cells of slightly less and more volume with the shape and atoms relaxed, at 0 K", "program": "dft", "known_error": "In our tests of r²SCAN on nine mostly stiff crystals without moments, the gap's dE/d ln V was on average 1.0 eV from the measured one and its dE/dP 7 meV per GPa, though a soft crystal's error per GPa can be many times that, and those tests say nothing of a magnet's slopes."}, "notes": ["The remaining notes are on the crystal's structure and ground state.", "r²SCAN can choose the wrong magnetic order, or give one to a crystal that really has none."], "caution": "Some of these results are doubtful; see the notes after them.", "structure": {"cell": {"a": 5.608, "b": 6.594, "c": 9.093, "alpha": 109.23, "beta": 101.69, "gamma": 99.38}, "sites": [["Sr", "2i", 0.2348, 0.2005, 0.4383], ["Cu", "2i", 0.1424, 0.8545, 0.0461], ["Mg", "2i", 0.4992, 0.4186, 0.15], ["P", "2i", 0.1097, 0.5732, 0.2559], ["P", "2i", 0.3429, 0.0275, 0.7991], ["O", "2i", 0.1181, 0.4029, 0.0919], ["O", "2i", 0.1224, 0.9347, 0.8562], ["O", "2i", 0.1388, 0.4806, 0.7022], ["O", "2i", 0.153, 0.8046, 0.2482], ["O", "2i", 0.2476, 0.9874, 0.6212], ["O", "2i", 0.3417, 0.5558, 0.3725], ["O", "2i", 0.4496, 0.1024, 0.1748], ["O", "2i", 0.4603, 0.2766, 0.9058]], "relaxed_in": "r²SCAN", "starting_structure": "a calculated one from the Materials Project"}, "values": {"gap_slope_with_pressure_meV_per_GPa": 3.8, "gap_slope_with_log_volume_eV": -0.35, "least_direct_gap_slope_with_log_volume_eV": -0.35, "log_moment_slope_with_log_volume": 0.01, "hydrostatic_bulk_modulus_GPa": 92.9}, "ground_state": {"method": "r²SCAN", "program": "dft", "energy_above_hull_meV_per_atom": 11, "band_gap_eV": 1.7, "magnetic_order": "antiferromagnetic"}, "notes_on_the_results": {"notes": ["With 2% less and more volume (steps of 0.02 in ln V), and the shape and atoms relaxed, in the same magnetic order, the pressure changes by +1.97 and −1.75 GPa, which is a bulk modulus of 92.9 GPa. Each 1% of volume changes a by 0.36%, b by 0.28% and c by 0.41%, and the angles too.", "The r²SCAN gap changes by +8 meV when squeezed and by −6 meV when stretched, so dE/d ln V is −0.35 eV and dE/dP is 3.8 meV per GPa.", "The gap stays direct, so the least direct gap has nearly the same slope.", "The integral of the spin density's size, which is 0.08 μB per atom, changes by −0.01% when squeezed and by +0.02% when stretched, so d ln m/d ln V is 0.01.", "A slope of under 1 eV in the volume is within the method's error, so even its sign is unsure.", "The remaining notes are on the crystal's structure and ground state.", "Without a U, the gap in r²SCAN of a compound with moments on an open d shell can be several times too narrow."]}, "run_times": {"this_property": ["r²SCAN relaxation in a fixed cell, 9 runs (26 atoms, 140 k-points, spin-polarised): from 1.7 min (4 steps) to 2.7 min (5 steps) on 16 vCPUs (AMD EPYC), summing to 20 min.", "r²SCAN single point with band energies, 3 runs (26 atoms, 140 k-points, spin-polarised): from 82 s (bands at 78 k-points) to 91 s (bands at 84 k-points) on 16 vCPUs (AMD EPYC), summing to 4.3 min.", "Together these used 6.5 vCPU-hours."]}}